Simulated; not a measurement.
{"formula": "LuVO4", "space_group": "I4_1/amd", "property": "point defect", "of": {"defect": "Mg on Lu's site"}, "method": {"name": "HSE06 supercell at one k-point, with the atoms held where r²SCAN left them after a search in PBEsol, and corrected for its size", "program": "VASP 6.6.1, with our DFT code for the band gap and the permittivities, and pydefect 0.10.1 for the correction", "known_error": "Only two deep acceptors' levels were checked, which were 0.06 and 0.13 eV deeper than measured; it binds localised holes less deeply than our study in r²SCAN, by up to 2 eV in the widest gaps."}, "notes": ["Charges from +1 to −1 were calculated, in a supercell of 72 atoms whose images lie 9.9 Å apart. There, at one mean-value k-point, away from Γ, VASP relaxed seven defect structures with PBEsol, and then, with r²SCAN, the best at each charge that the defect held. A relaxation stops, often at its first step in the second functional, once it is predicted to gain under 4 meV more in the first or 8 meV in the second, and that gain is counted. One that runs out of steps may have up to 50 meV left. The size correction (after Kumagai and Oba) uses a static permittivity of 9.4 to 16.0 by axis.", "This Mg has no valence electron left to give once the defect's charge is −1, so at +1 the further holes are on the host's atoms, some of which may have formed a new bond. Only the nearest neighbours are listed, so longer bonds may be left out.", "The remaining notes are on the crystal's structure and ground state.", "In our tests on thirteen oxides of pentavalent V, the gap in r²SCAN was from 13% narrower than the measured one to 30% wider, and more often wider."], "caution": "Some of these results are doubtful; see the notes after them.", "values": {"host_band_gap_eV": 4.48, "stable_charges": [1, 0, -1], "further_charges_may_be_stable": true, "transition_levels": [{"charges": "+1/0", "above_valence_band_eV": 0.34, "below_conduction_band_eV": 4.14}, {"charges": "0/-1", "above_valence_band_eV": 0.73, "below_conduction_band_eV": 3.75}]}, "structure": {"origin_choice": 2, "cell": {"a": 7.016, "c": 6.215}, "sites": [["Lu", "4a", 0, 0.75, 0.125], ["V", "4b", 0, 0.25, 0.375], ["O", "16h", 0, 0.0631, 0.1996]], "relaxed_in": "r²SCAN", "starting_structure": "a measured one from the Crystallography Open Database"}, "ground_state": {"method": "r²SCAN", "program": "our DFT code", "energy_above_hull_meV_per_atom": 0, "magnetic_order": "none"}, "notes_on_the_results": {"notes": ["VASP then ran HSE06 on three of the defect's structures and on the perfect cell, with the atoms held. Those are the states that were stable in r²SCAN or might become so, and the hybrid hasn't tested any other charge. The valence-band top is the perfect cell's highest level, moved by r²SCAN's step from its k-point to the true top, and the gap of 4.5 eV is HSE06's by our DFT code.", "As the Fermi level rises through the gap, the defect's charge goes from +1 to 0, then −1. (+1/0) lies 0.34 eV above the valence-band top and 4.14 eV below the conduction-band bottom. (0/−1) lies 0.73 eV above the valence-band top and 3.75 eV below the conduction-band bottom.", "Counting from the valence-band top, the study from r²SCAN's energies, in the same gap, has (0/−1) at 0.96 eV. That study's energy at a charge of 0 isn't plain r²SCAN's, whose self-interaction tends to spread a carrier. The trapped hole's energy is taken from its orbital, as calculated in the same structure without that carrier.", "At a charge of −1, it has 8 O at 2.16 to 2.51 Å, where Lu had 8 O at 2.24 to 2.41 Å. At a charge of 0, with one unpaired electron and 66% of the atoms' spin on two O, it has 6 O at 2.10 to 2.22 Å, where Lu had 8 O at 2.24 to 2.41 Å (of which 2 O are now 2.76 to 2.87 Å away), and lies 0.3 Å off the site. At a charge of +1, it has 8 O at 1.96 to 2.60 Å, where Lu had 8 O at 2.24 to 2.41 Å, and lies 0.4 Å off the site.", "At a charge of +1, HSE06 leaves a force of 1.6 eV/Å, net of any in the perfect cell, on an atom, so that state might gain up to some tenths of an eV by relaxing. With self-interaction taken out, the study in r²SCAN traps a hole 0.96 eV from the valence-band top, at a charge of 0. Methods can differ by half an eV or more on such a carrier, even on one structure.", "No starting structure put a second hole into the first one's distortion, so a state with two may lie lower than any here, which would deepen its level or add one.", "In the study in r²SCAN, the last hole at a charge of +1 is bound hardly more deeply, if at all, than one that traps itself in the perfect crystal, which gains perhaps 0.29 eV with its self-interaction avoided. So it may belong or pass to the host, and that charge may not be stable. In such a compound of V, HSE06's gap may be too wide as well as too narrow, and the levels' depths err with it."]}, "run_times": {"this_property": ["Our DFT code, r²SCAN single point (12 atoms, 4×4×4 k-mesh): 7 s on 4 vCPUs (AMD EPYC).", "Our DFT code, HSE06 single point (12 atoms, 32 k-points): 12 s on 16 vCPUs (AMD EPYC).", "Our DFT code, r²SCAN single point with band energies (12 atoms, 5×5×5 k-mesh, bands at 4 k-points): 6 s on 4 vCPUs (AMD EPYC).", "Our DFT code, r²SCAN DFPT Γ-point phonons, permittivity and Born charges with their ground state (12 atoms, 4×4×4 k-mesh, further k-points of its own for the field's response): 11 s on 16 vCPUs (AMD EPYC).", "pydefect, finite-size charge corrections, 15 runs: 2 to 3 s each on 4 vCPUs, summing to 32 s.", "Its runs, timed or not, include those on the perfect crystal, and the semilocal search for the defect's structures."]}}